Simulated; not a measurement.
{"material": "CoSn₃ with Ni on 1 of 8 Co sites", "family": "alloyed compounds of solder joints and wire bonds", "design": {"compound": "CoSn3", "pad_additive": "Ni", "pad_percent": 10, "solder_additive": "none", "solder_percent": 10}, "method": "r²SCAN with PAW at 550 eV and 0.25 eV of Methfessel–Paxton smearing, on a k-mesh that stands for a block about 54 Å wide (80 Å for cells of up to eight atoms). The cell and atoms are relaxed within their starting symmetry, from a measured structure or a listed one that a learned potential may have relaxed. Additives sit where the learned potential PET-MAD, by relaxing candidates, finds them lowest. The elements and rivals were relaxed beforehand in the same way. Where a crystal has no moments and its bands overlap by under 0.4 eV, its gap is given too, in r²SCAN and HSE06, without spin–orbit coupling.", "check_against_measurements": {"summary": "For plain compounds the change of volume passed its check against diffraction, where differences between two missed by 1.6 percentage points (root mean square, 106 crystals), or 2.1 for those of Fe and Co (19). So did an additive's effect on it in alloys without Fe or Co, missing by 0.8 in 10 series. The heat was compared with calorimetry on 52 crystals, and on 11 additions, whose effects it missed by 3.7 kJ for each mole of atoms, against a bar of 2.5, and the energy above rivals is unchecked.", "properties": {"change of volume": {"bar": "missed, with an error in an additive's effect of 1.01 percentage points in alloys with Fe or Co, the only ones that missed, against a bar of 1 and 1.7 for predicting no change", "least_change_taken_as_resolved": "2.2 percentage points"}, "heat of reaction": {"bar": "missed, with an error in a change of 11 kJ for each mole of atoms, against a bar of 8 and 27 for predicting no change", "least_change_taken_as_resolved": "11.1 kJ/mol of atoms"}}}, "no_result": "The crystal did not come to rest.", "run_times": ["search of arrangements with the learned potential PET-MAD (32 atoms): 18 s on 16 vCPUs (Intel Xeon).", "r²SCAN relaxation of the cell (32 atoms): 6,723 s on 16 vCPUs (AMD EPYC).", "r²SCAN relaxation of the cell, 8 runs (32 atoms): 4,837 to 6,426 s each on 60 vCPUs (AMD EPYC, Intel Xeon)."]}